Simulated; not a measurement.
{"material": "amorphous Al₆₀La₄₀ oxide", "family": "amorphous high-κ oxides", "design": {"base": "Al", "second": "La", "second_percent": 40, "third": null, "third_percent": 0, "fourth": null, "fourth_percent": 0, "nitrogen": 0}, "nominal_atomic_percent": {"Al": 24.0, "La": 16.0, "O": 60.0}, "method": "One cell of this glass, which learned potentials quenched from the melt and DFT then relaxed. One cell's values scatter about the glass's. Springs kept the hot anions from pairing. So fast a quench leaves more disorder than a real glass has, and the composition may really crystallise or unmix. VASP then calculated the cells in r²SCAN+rVV10 at one k-point, without spin. A cell counts as relaxed if no force is over 0.15 eV/Å. A learned potential proposes how the ions follow a strain or a field, and directions in which it slides are pinned. That can leave one cell's modulus a fifth too high. The moduli are Voigt's averages, an upper bound. Neighbours are counted within 1.32 times the cation's usual distance to its three nearest anions, and their means are over the cations. The mean bond length averages each kind of bond's median. The formation energy is from the elements' crystals and molecules, whose runs had their own cutoff and k-meshes, with no correction. The electrons' responses are plain r²SCAN's. The spectrum is of independent electrons on a finer mesh, with the empty bands raised by HSE06's shift. Tauc's line is fitted where α is 30,000 to 200,000 per cm, and no gap is given where it ends well below the cells' lowest transitions. The index is at 633 nm, from ε∞ in a finite field, with that spectrum's dispersion.", "check_against_measurements": {"summary": "Against measurements on dense films and bulk glasses of oxides and oxynitrides, this method's mean error, and its root-mean-square error in a change, were: density 1% low and 5% (45 cases); Young's modulus 18% low and 21% (29 cases); index 1% high and 3% (34 cases); dielectric constant κ 3% low and 37% (76 cases); Tauc gap 13% low and 23% (31 cases, and 1 with no value). Over amorphous materials of all sorts, they were 1% high and 2% for 50 bond lengths, and 1% high and 13% for 53 coordination numbers. No formation energy or thermal conductivity was compared.", "properties": {"density": {"bar": "met", "least_change_taken_as_resolved": "12%"}, "Young's modulus": {"bar": "missed, with an error in a change of 21% (23% among films), against a bar of 11% and 64% for predicting no change", "least_change_taken_as_resolved": "26%"}, "refractive index": {"bar": "missed, with an error in a change of 4.1% among films, against a bar of 3.5% and 19% for predicting no change", "least_change_taken_as_resolved": "7%"}, "dielectric constant κ": {"bar": "missed, with an error in a change of 37% (45% among films), against a bar of 15% and 90% for predicting no change", "least_change_taken_as_resolved": "57%"}, "Tauc gap": {"bar": "missed, with an error in a change of 23%, against a bar of 9% and 39% for predicting no change", "least_change_taken_as_resolved": "26%"}, "mean bond length": {"bar": "missed, with an error in a change of 2.7% among films, against a bar of 2% and 22% for predicting no change", "least_change_taken_as_resolved": "4%"}, "mean coordination number": {"bar": "missed, with an error in a change of 13% (15% among films), against a bar of 10% and 69% for predicting no change", "least_change_taken_as_resolved": "17%"}}}, "atoms_in_the_cell": {"Al": 24, "La": 16, "O": 60}, "density_g_per_cm3": 4.813, "youngs_modulus_gpa": 104.766, "mean_coordination": 5.7, "mean_bond_length_angstrom": 2.183, "formation_energy_ev_per_atom": -3.461, "bulk_modulus_gpa": 99.698, "shear_modulus_gpa": 39.538, "failures": [], "structure_from_the_learned_potential": {"cubic_cell_side_angstrom": 10.984, "positions_angstrom": {"Al": [[5.119, 9.925, 10.316], [8.314, 8.648, 4.6], [5.448, 1.908, 0.487], [2.244, 3.384, 5.962], [2.4, 9.067, 1.568], [7.398, 8.169, 9.975], [10.636, 0.91, 8.03], [3.675, 3.428, 8.857], [1.924, 8.406, 4.98], [5.377, 7.315, 4.656], [1.375, 0.033, 5.655], [8.486, 2.189, 1.785], [10.96, 4.29, 1.294], [5.427, 1.277, 8.407], [5.306, 5.294, 1.691], [6.746, 1.869, 4.275], [4.496, 1.85, 5.997], [4.9, 4.5, 4.543], [2.194, 8.028, 9.989], [4.757, 6.523, 9.832], [10.819, 5.491, 5.556], [3.126, 3.279, 0.763], [4.88, 7.885, 1.475], [8.12, 2.549, 7.322]], "La": [[10.663, 10.086, 3.092], [8.546, 0.169, 10.259], [10.807, 8.332, 7.576], [0.168, 4.321, 8.741], [10.409, 7.264, 0.008], [8.315, 5.758, 3.006], [1.959, 0.393, 10.267], [9.948, 2.555, 4.583], [2.066, 6.103, 2.956], [7.542, 6.344, 7.138], [6.903, 4.218, 10.099], [7.611, 10.433, 6.7], [4.152, 9.382, 7.117], [3.105, 6.213, 7.095], [7.023, 9.906, 2.265], [3.451, 0.426, 3.186]], "O": [[10.405, 5.851, 7.203], [2.516, 2.96, 10.113], [10.696, 5.823, 2.15], [7.783, 4.137, 7.906], [1.186, 0.504, 7.333], [2.871, 10.138, 5.157], [4.87, 3.794, 0.755], [6.543, 8.688, 4.57], [7.78, 2.798, 3.262], [8.515, 8.994, 0.204], [4.435, 5.014, 9.008], [0.912, 9.25, 9.65], [4.512, 2.587, 7.536], [5.915, 0.167, 0.381], [8.903, 8.069, 3.081], [10.001, 3.04, 2.019], [5.199, 2.408, 9.774], [6.627, 9.553, 9.053], [1.597, 8.532, 3.15], [0.404, 9.484, 5.365], [8.699, 8.15, 6.208], [0.724, 3.937, 5.335], [5.387, 2.826, 4.838], [1.731, 4.041, 1.518], [0.985, 6.692, 5.023], [10.231, 4.782, 10.741], [3.723, 7.684, 9.054], [6.484, 6.632, 9.519], [5.37, 0.449, 6.591], [3.445, 4.552, 5.473], [5.935, 8.551, 0.269], [7.315, 2.34, 0.489], [6.189, 5.649, 4.891], [10.73, 1.255, 9.75], [1.611, 10.664, 1.579], [5.367, 7.43, 6.638], [3.357, 9.405, 10.869], [2.858, 1.812, 5.406], [4.346, 6.424, 0.593], [9.504, 10.542, 7.982], [8.611, 10.386, 4.461], [9.89, 2.352, 7.295], [1.154, 6.635, 9.26], [9.31, 4.919, 4.869], [3.569, 7.398, 4.706], [0.605, 0.912, 4.301], [5.712, 6.996, 2.722], [4.223, 4.814, 2.985], [7.023, 5.212, 1.216], [2.246, 3.859, 7.676], [4.068, 9.197, 2.31], [1.765, 7.608, 0.745], [2.14, 8.272, 6.865], [8.871, 7.477, 9.09], [5.867, 0.604, 3.446], [3.737, 1.647, 1.205], [7.779, 1.83, 5.736], [7.257, 1.379, 8.371], [4.337, 10.959, 9.028], [8.849, 0.46, 1.728]]}}, "structure_relaxed_by_dft": {"cubic_cell_side_angstrom": 10.974, "positions_angstrom": {"Al": [[5.105, 9.911, 10.302], [8.336, 8.658, 4.591], [5.443, 1.902, 0.486], [2.212, 3.379, 5.965], [2.404, 9.064, 1.55], [7.386, 8.156, 9.949], [10.62, 0.903, 8.021], [3.66, 3.421, 8.853], [1.952, 8.42, 4.979], [5.389, 7.302, 4.666], [1.414, 0.084, 5.666], [8.481, 2.188, 1.781], [10.941, 4.282, 1.298], [5.412, 1.275, 8.394], [5.305, 5.281, 1.693], [6.729, 1.866, 4.27], [4.467, 1.841, 5.993], [4.877, 4.482, 4.533], [2.182, 8.006, 9.977], [4.756, 6.516, 9.816], [10.801, 5.512, 5.545], [3.117, 3.278, 0.769], [4.895, 7.867, 1.47], [8.119, 2.533, 7.324]], "La": [[10.679, 10.092, 3.112], [8.516, 0.171, 10.249], [10.82, 8.349, 7.561], [0.131, 4.32, 8.717], [10.385, 7.239, 0.004], [8.285, 5.787, 3.009], [1.941, 0.391, 10.244], [9.914, 2.573, 4.582], [2.055, 6.115, 2.953], [7.595, 6.325, 7.134], [6.873, 4.209, 10.084], [7.591, 10.402, 6.694], [4.184, 9.359, 7.117], [3.1, 6.199, 7.085], [7.036, 9.876, 2.258], [3.479, 0.411, 3.173]], "O": [[10.38, 5.876, 7.19], [2.506, 2.948, 10.108], [10.668, 5.818, 2.148], [7.847, 4.125, 7.932], [1.199, 0.493, 7.367], [2.892, 10.14, 5.156], [4.872, 3.778, 0.763], [6.566, 8.668, 4.56], [7.759, 2.796, 3.253], [8.506, 8.974, 0.195], [4.425, 5.005, 9.0], [0.886, 9.225, 9.655], [4.497, 2.591, 7.524], [5.912, 0.162, 0.372], [8.922, 8.097, 3.063], [10.0, 3.025, 2.038], [5.18, 2.398, 9.764], [6.605, 9.536, 9.017], [1.618, 8.544, 3.15], [0.44, 9.504, 5.372], [8.718, 8.147, 6.194], [0.7, 3.953, 5.341], [5.339, 2.797, 4.804], [1.726, 4.052, 1.518], [0.993, 6.705, 5.024], [10.197, 4.762, 10.73], [3.719, 7.681, 9.049], [6.483, 6.616, 9.5], [5.362, 0.452, 6.585], [3.418, 4.532, 5.46], [5.935, 8.538, 0.252], [7.319, 2.322, 0.473], [6.168, 5.621, 4.894], [10.691, 1.264, 9.741], [1.602, 10.656, 1.565], [5.389, 7.428, 6.635], [3.343, 9.395, 10.855], [2.811, 1.789, 5.437], [4.359, 6.411, 0.589], [9.484, 10.53, 7.964], [8.613, 10.399, 4.473], [9.888, 2.334, 7.259], [1.159, 6.617, 9.244], [9.274, 4.962, 4.878], [3.579, 7.389, 4.704], [0.581, 0.939, 4.324], [5.728, 6.981, 2.723], [4.207, 4.81, 2.975], [7.025, 5.198, 1.216], [2.225, 3.857, 7.678], [4.076, 9.177, 2.294], [1.766, 7.589, 0.753], [2.165, 8.267, 6.858], [8.86, 7.467, 9.067], [5.876, 0.586, 3.436], [3.731, 1.64, 1.199], [7.751, 1.844, 5.735], [7.24, 1.38, 8.367], [4.324, 10.945, 9.017], [8.84, 0.452, 1.732]]}}, "run_times": ["melt and quench on the learned potential PET-MAD-S 1.6 (with VASP's single points, to correct its pressure), 6 runs (100 atoms): 3,745 to 7,754 s each on 4 vCPUs (AMD EPYC, Intel Xeon).", "r²SCAN+rVV10 relaxation in VASP, 6 runs (100 atoms): 420 to 1,288 s each on 16 vCPUs (AMD EPYC, Intel Xeon).", "r²SCAN response to a field in VASP, 4 runs (100 atoms): 1,609 to 2,269 s each on 16 vCPUs (AMD EPYC).", "r²SCAN+rVV10 force constants in VASP, 4 runs (100 atoms): 622 to 1,197 s each on 16 vCPUs (AMD EPYC, Intel Xeon).", "r²SCAN+rVV10 elastic constants in VASP, 6 runs (100 atoms): 1,214 to 2,433 s each on 16 vCPUs (AMD EPYC, Intel Xeon).", "HSE06 levels in VASP, 4 runs (100 atoms): 202 to 430 s each on 16 vCPUs (AMD EPYC, Intel Xeon).", "r²SCAN optical spectrum in VASP, 4 runs (100 atoms): 688 to 1,226 s each on 16 vCPUs (AMD EPYC)."]}